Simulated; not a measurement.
{"material": "amorphous Al₆₀Sr₄₀ oxide", "nominal_atomic_percent": {"Al": 26.09, "O": 56.52, "Sr": 17.39}, "how_its_cells_were_made": "The learned potential PET-MAD-S 1.6 cooled 6 melts of about 100 atoms (starting temperature 3200 to 4000 K) at 71 to 88 K/ps, with its pressure corrected to DFT's, to 45% of their starting temperature, and then to 300 K in a few ps. VASP, in r²SCAN+rVV10 without spin, then relaxed each glass's atoms and volume at 0 K. Springs kept the hot anions from pairing. So fast a quench leaves more disorder than a real glass has, and the composition may really crystallise or unmix.", "cell": "Number 2 of 6. One cell's values scatter about the glass's.", "atoms_in_the_cell": {"Al": 26, "O": 57, "Sr": 18}, "structure": {"method": "A learned potential's quench, last relaxed in r²SCAN+rVV10 by our DFT code.", "cubic_cell_side_angstrom": 11.371, "positions_angstrom": {"Al": [[7.98, 5.72, 7.31], [1.48, 7.38, 5.42], [8.35, 7.49, 1.7], [9.26, 4.51, 0.88], [0.63, 0.95, 10.48], [10.67, 7.24, 7.69], [9.59, 1.28, 8.48], [3.96, 7.58, 5.2], [10.75, 8.09, 3.41], [8.04, 1.71, 0.66], [4.16, 10.04, 6.96], [1.09, 3.87, 0.47], [10.5, 1.78, 5.74], [4.88, 9.53, 0.38], [3.34, 10.24, 4.21], [5.52, 3.48, 11.33], [7.8, 3.4, 9.46], [2.48, 10.0, 9.67], [5.07, 7.93, 2.63], [2.86, 3.51, 10.04], [5.47, 2.34, 4.36], [9.0, 10.37, 4.9], [7.74, 9.83, 10.87], [6.12, 10.65, 3.16], [9.11, 9.79, 7.97], [8.79, 2.58, 3.45]], "O": [[7.22, 5.42, 5.71], [3.01, 3.86, 8.35], [9.95, 8.47, 8.68], [5.39, 4.93, 0.89], [1.57, 0.08, 9.21], [8.01, 0.08, 0.05], [6.16, 3.91, 9.74], [6.7, 7.47, 2.27], [0.36, 6.85, 4.23], [3.19, 10.91, 5.83], [5.37, 0.63, 3.95], [9.41, 6.56, 6.68], [10.91, 4.63, 0.33], [6.62, 6.47, 8.2], [8.28, 9.58, 6.38], [10.16, 2.48, 7.29], [9.2, 0.7, 5.15], [7.9, 10.15, 9.16], [7.85, 1.79, 8.72], [4.91, 9.38, 3.68], [0.57, 0.21, 0.7], [3.19, 9.29, 8.21], [8.61, 4.6, 8.53], [5.06, 2.56, 6.06], [8.68, 8.78, 0.53], [3.73, 10.5, 10.85], [2.58, 11.14, 2.98], [1.59, 8.65, 10.34], [11.22, 8.46, 1.79], [8.53, 3.27, 11.13], [5.33, 11.08, 7.71], [0.78, 1.22, 5.61], [8.8, 4.17, 2.54], [4.1, 8.19, 1.22], [2.35, 4.9, 11.06], [4.57, 3.32, 3.25], [0.09, 6.19, 8.81], [8.6, 6.12, 0.59], [4.96, 8.58, 6.23], [10.06, 11.19, 7.67], [2.57, 8.6, 4.6], [6.16, 8.97, 10.7], [6.34, 2.13, 0.72], [7.7, 10.14, 3.7], [4.09, 2.57, 10.85], [7.22, 2.67, 4.23], [0.64, 7.98, 6.8], [4.66, 6.7, 3.83], [2.9, 6.48, 6.08], [1.7, 3.3, 1.97], [10.46, 9.62, 4.27], [1.34, 2.64, 10.52], [9.06, 1.52, 2.09], [10.44, 1.49, 9.94], [5.65, 10.65, 1.47], [10.28, 2.9, 4.38], [9.16, 7.29, 3.27]], "Sr": [[9.83, 10.62, 1.67], [6.51, 4.89, 3.16], [2.85, 1.85, 6.8], [5.05, 4.7, 7.15], [9.87, 5.26, 4.62], [7.01, 1.02, 6.43], [3.31, 5.07, 2.16], [1.87, 9.52, 1.28], [10.82, 7.46, 10.88], [4.02, 1.34, 1.72], [5.75, 0.68, 9.89], [2.31, 6.88, 8.72], [0.72, 1.45, 3.06], [6.25, 8.76, 8.25], [10.96, 3.94, 9.07], [7.3, 7.82, 4.95], [0.83, 10.43, 6.84], [6.52, 6.35, 10.71]]}}, "density": {"method": "The volume that VASP's r²SCAN+rVV10 gave after the learned potential's quench.", "known_error": "It was 4% from the measured density (root mean square) in 45 oxide glasses and dense films.", "g_per_cm3": 3.6}, "thermal_conductivity": {"method": "Calculated by the harmonic theory of Allen and Feldman, in r²SCAN+rVV10 without spin, by our plane-wave PAW DFT code. That relaxed the cell's atoms again at its volume, to 0.003 eV/Å, and found its force constants by perturbation theory, at 500 eV and Γ. They were interpolated to 4×4×4 wavevectors, with the long-ranged forces of the Born charges. A mode's diffusivity sums its couplings to the others by the heat flux, and we gave that sum's delta function a Gaussian's standard deviation of 1.1 meV, which is four spacings of the lower half of the modes. The modes have Bose–Einstein statistics, and the structure is frozen at every temperature. Anharmonicity, the long free paths of sound waves, any electrons' heat and a film's interfaces are left out.", "known_error": "It usually reads low, and it failed its check on films. For about 55 bulk oxide glasses at room temperature, it gave a median 0.8 of the measured value, and 0.65 to 1.1 for eight in ten. About a quarter of those were measured as diffusivities, which we multiplied by our own heat capacities. For 19 oxide and nitride films the median was 0.8 too, but that range was 0.5 to 1.6, and it predicted the changes between one laboratory's films no better than assuming none. In–Zn and In–Ga–Zn oxides read 0.45 to 0.75, and no oxide of Hf or Zr could be checked. Other temperatures are nearly unchecked, and the cold values can be much lower still, as Si₃N₄'s was at 100 K.", "at_300_k_w_per_m_k": 0.766, "along_x_y_and_z_at_300_k_w_per_m_k": [0.79, 0.68, 0.828], "by_temperature_w_per_m_k": {"100 K": 0.401, "150 K": 0.547, "200 K": 0.646, "250 K": 0.716, "300 K": 0.766, "400 K": 0.83, "500 K": 0.867, "600 K": 0.889}}, "dielectric_response": {"method": "Perturbation theory in r²SCAN+rVV10 by our DFT code, on a shifted 2×2×2 mesh, with the ions' part from the harmonic modes at Γ. One soft mode can dominate that part in a cell.", "known_error": "These weren't themselves checked against measurements. In 356 oxide cells both constants were a median 2% above those of a method in VASP, whose static constant erred by about 25% against measured oxides. That one was 1.6 to 1.8 times too high for five of nine films with much La or Zr, and only 0.4 to 0.6 of the four highest measured constants, those of Nb₂O₅, SrTa₂O₆, LaLuO₃ and a bismuth borate.", "electronic_dielectric_constant": 2.82, "static_dielectric_constant": 10.6, "mean_born_charges_e": {"Al": 2.47, "O": -1.88, "Sr": 2.4}}, "run_times": ["r²SCAN+rVV10 relaxation, perturbation theory with a field and Allen–Feldman sums in our DFT code (101 atoms): 502 s on 16 vCPUs (AMD EPYC)."]}